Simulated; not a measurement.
{"formula": "FeO(OH)", "space_group": "Cmc2_1", "property": "orbital make-up of the electronic states", "method": {"name": "r²SCAN+U+rVV10 (U = 2.5 eV on Fe), with Löwdin's projections of the states", "program": "our DFT code", "known_error": "In our tests on eleven compounds of Cr to Ni, VASP's U, which acts on other orbitals than our DFT code's, gave the d states 1 to 9 points more of the valence edge, in one made the lowest empty state another band's, and moved the d states' centre up by up to 0.4 eV and the anion's p down by up to 0.6 in the five where those were compared, while another choice of orbitals often changes a share by 10 to 60% of itself."}, "notes": ["Our DFT code projects the states on free atoms' orbitals, made orthogonal by Löwdin's method, and our own script averages over energy, so counts and shares are approximate.", "A shell's centre is the mean energy of the middle 80% of its filled states, over all its element's atoms, and its marks are the means around their 10% and 90% points. Its count includes its share of the bonds, so a formally empty shell has one too.", "What a shell has below the lowest energy that is counted, as in the 2s bands of N, O and F, is left out, so its count can be short.", "Energies are from the valence-band top, and states are counted down to −12 eV. A shell may have gaps between its marks, so its centre is a mean and needn't be a level. Weight in a distant band can pull a mark far out, and the centre too.", "The U lowers the filled states of the shell that it acts on and raises the empty ones, so these figures depend on its size.", "The shares of the highest filled and the lowest empty state are means over any states that are degenerate with them. Those within 0.3 eV can differ, since a flatter band nearby can outweigh that state.", "The rest of the states lies in shells that aren't named, such as most elements' outer s, or in no orbital, as between the atoms. Most metals' empty p shells aren't projected on, so their neighbours' counts and shares take in part of that weight.", "The remaining notes are on the crystal's structure and ground state.", "A real form can lie above another if it is made at high pressure or temperature. DFT can also misrank two forms, as r²SCAN puts rutile above anatase, and hcp Co above bcc.", "In our tests on oxides, the gap in r²SCAN with a U missed measured ones by 0.5 eV on average, and was about as often too wide as too narrow.", "r²SCAN+U+rVV10 can choose the wrong magnetic order, or give one to a crystal that really has none."], "caution": "The crystal's structure or ground state is in some doubt; see the notes after the results.", "structure": {"cell": {"a": 3.063, "b": 12.39, "c": 3.882}, "sites": [["Fe", "4a", 0, 0.1765, 0], ["O", "4a", 0, 0.2093, 0.4994], ["O", "4a", 0, 0.429, 0.5034], ["H", "4a", 0, 0.4821, 0.3098]], "relaxed_in": "r²SCAN+U+rVV10 (U = 2.5 eV on Fe)", "starting_structure": "a measured one from the Crystallography Open Database"}, "values": {"filled_shells": {"Fe 3d": {"electrons_per_atom": 5.6, "centre_eV": -5.68, "lower_mark_eV": -7.3, "upper_mark_eV": -1.9}, "O 2p": {"electrons_per_atom": 5.2, "centre_eV": -3.22, "lower_mark_eV": -6.8, "upper_mark_eV": -0.8}, "H 1s": {"electrons_per_atom": 0.3, "centre_eV": -6.51, "lower_mark_eV": -7.7, "upper_mark_eV": -4.1}}, "shares_within_0.3_eV_of_the_valence_band_top_percent": {"O 2p": 75, "Fe 3d": 22, "the rest": 2}, "shares_within_0.3_eV_of_the_conduction_band_bottom_percent": {"Fe 3d": 93, "O 2p": 5, "the rest": 2}, "shares_of_the_highest_filled_state_percent": {"O 2p": 81, "Fe 3d": 18, "the rest": 1}, "shares_of_the_lowest_empty_state_percent": {"Fe 3d": 92, "O 2p": 4, "the rest": 4}}, "ground_state": {"method": "r²SCAN+U+rVV10", "program": "our DFT code", "energy_above_hull_meV_per_atom": 31, "magnetic_order": "antiferromagnetic"}, "notes_on_the_results": {"notes": ["The remaining notes are on the crystal's structure and ground state.", "An atom of Fe has a shortest bond of 1.98 Å, against 1.81 in the starting structure. So it may have ended in a higher spin state than the real crystal's, and then the structure, moments and gap aren't the real one's.", "The crystal lies 31 meV per atom above another structure of this formula, a measured one (COD 2211652) in space group Pnma."]}, "run_times": {"this_property": ["Our DFT code, r²SCAN+U+rVV10 single point with density of states (16 atoms, 324 k-points, 2,527-point k-mesh for the density of states, spin-polarised): 92 s on 16 vCPUs (AMD EPYC)."]}}